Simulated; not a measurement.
{"formula": "InAlP2", "space_group": "P-4m2", "property": "a dopant's or impurity's charge states, levels and formation energy", "of": {"defect": "Si on In's site"}, "series": ["Guests on In's site in InAlP2 (P-4m2)", "Si on In's site in different crystals"], "results": {"r²SCAN": {"method": {"name": "r²SCAN supercell at one k-point, searched from several starting structures in PBEsol, corrected for its size, and set against HSE06's band edges, with the energies of the states that are stable or nearly so from a larger supercell of 96 atoms", "program": "VASP 6.6.1 for the supercells and the alignment of the band edges, and our DFT code for the host's permittivities, gap in HSE06 and competing phases, with our own scripts for the search, the relaxations and the size correction", "known_error": "As it's run here, 16 levels of single donors were 0.12 eV from measured ones on average, or 39% of their mean depth. It gave no value for 4 more, which may be the harder ones. The tests of the method as it's run here weren't blind: the calculation, and our rules for which values count, were refined after results on those cases had been seen, though nothing was fitted to them. With earlier builds and no larger supercell, a blind test missed our pass mark on 20 donors, whose depths were 0.15 eV from measured ones on average (75% of the mean depth). Formation energies were checked only for 8 interstitial 3d metals in Si, and were 0.43 eV (16%) from measured ones on average, and mostly too low.", "formation_energies": "They are VASP's, all lowered by 0.01 eV, which is our DFT code's difference from it on single points at a charge of +1, each with its own elements. That is because VASP's PAW files here are lighter."}, "values": {"host_band_gap_in_HSE06_eV": 2.27, "stable_charges": [1, 0], "transition_levels": [{"charges": "+1/0", "rests_on": "a hydrogen-like model with r²SCAN's band mass", "above_valence_band_eV": 2.22, "below_conduction_band_eV": 0.05, "kind": "shallow donor"}], "formation_energy_with_fermi_level_at_valence_band_top_eV": {"+1": -0.91, "0": 1.31, "-1": 3.63}, "formation_energy_with_fermi_level_in_mid_gap_eV": 0.22, "growth_for_these_energies": {"favours_the_defect": "most", "chemical_potentials_from_elements_at_0_K_eV": {"Si": 0.0, "In": -0.39}, "in_equilibrium_with": ["the phases into which the crystal would decompose, in its place", "solid SiP from the Materials Project", "solid InP from the Materials Project"]}}, "bader_charges": {"method": "Bader's partition of r²SCAN's density in our DFT code, on VASP's structures and spins, in units of e. They are usually much smaller than formal charges.", "by_the_cell's_charge": {"+1": {"guest": 1.96, "atom_that_it_replaces": 0.97, "nearest_neighbours": [{"element": "P", "count": 4, "mean_charge": -1.68, "in_the_perfect_crystal": -1.59}]}}}, "second_code": {"method": "Our DFT code repeated the stable states in r²SCAN as single points on VASP's structures and spins, with its own PAW files and its own energies of the elements. It then searched each for a lower electronic state, with the spin free and the atoms held. The structures, the band edges, any change in a larger supercell and any hydrogen-like estimate are taken from the first calculation, so those aren't checked.", "formation_energy_from_the_elements_in_mid_gap": {"VASP_eV": 0.63, "dft_eV": 0.62, "difference_as_percent": -1.9}, "search_by_charge": {"+1": "It found no state more than 0.05 eV lower."}}}, "HSE06": {"method": {"name": "HSE06 supercell at one k-point, with the atoms relaxed from where r²SCAN left them after a search in PBEsol, and corrected for its size, with r²SCAN's changes of energy in a larger supercell of 96 atoms", "program": "Our DFT code, after the semilocal runs in VASP 6.6.1, with our own scripts for the search, the relaxations and the size correction", "known_error": "As it's run here, 19 levels of single donors were 0.10 eV from measured ones on average, or 32% of their mean depth. It gave no value for 1 more, which may be the harder ones. The tests of the method as it's run here weren't blind: the calculation, and our rules for which values count, were refined after results on those cases had been seen, though nothing was fitted to them. With an earlier build of VASP, no larger supercell and the atoms held, a blind test missed our pass mark on 20 donors, whose depths were 0.13 eV from measured ones on average (59% of the mean depth)."}, "values": {"host_band_gap_eV": 2.27, "stable_charges": [1, 0], "transition_levels": [{"charges": "+1/0", "above_valence_band_eV": 2.18, "below_conduction_band_eV": 0.09, "doubt": "One of its states may have a widely spread carrier, so it is less sure"}]}}, "DD-RSH-CAM": {"method": {"name": "DD-RSH-CAM supercell at one k-point, with the atoms relaxed from where r²SCAN left them after a search in PBEsol, and corrected for its size, with r²SCAN's changes of energy in a larger supercell of 96 atoms", "program": "Our DFT code, after the semilocal runs in VASP 6.6.1, with our own scripts for the search, the relaxations and the size correction", "known_error": "As it's run here, 20 levels of single donors were 0.15 eV from measured ones on average, or 50% of their mean depth, and mostly too deep. The tests of the method as it's run here weren't blind: the calculation, and our rules for which values count, were refined after results on those cases had been seen, though nothing was fitted to them. With an earlier build of VASP, no larger supercell and the atoms held, a blind test missed our pass mark on 17 donors, whose depths were 0.19 eV from measured ones on average (79% of the mean depth)."}, "values": {"stable_charges": null, "transition_levels": null}}}, "agreement": "The functionals r²SCAN and HSE06 agree that this defect can turn positive (a donor level), and that it is stable at a charge of +1 and 0. A level counts here however deep it is, and needn't dope the crystal. The defect has no settled list of charges in DD-RSH-CAM. The one level that can be compared is (+1/0): r²SCAN and HSE06 put it 98% and 96% of the way up their gaps, and differ by 2% of the gap. In r²SCAN it is taken as shallow, with a hydrogen-like model's depth. Levels that aren't settled in DD-RSH-CAM are left out of this comparison, and may differ more. These results aren't independent: the hybrids start from r²SCAN's structures and spins, or from each other's, and try no other charge, and r²SCAN takes HSE06's band edges.", "formation_energy_from_the_elements_in_mid_gap": {"about": "The guest comes from its element at 0 K, and any atom that it replaces returns to its own, so no compound limits their chemical potentials. The Fermi level is in the middle of HSE06's gap, and each method has its own lowest charge there. The elements have r²SCAN's structures and magnetic orders in each method, but for weak moments and moves worth under 0.05 eV, and any change that r²SCAN found in a larger supercell is added in each. Unless it's noted otherwise, the r²SCAN and rev-vdW-DF2 values are VASP's, shifted by our DFT code's difference from it on single points in r²SCAN. The HSE06 value comes from the same code and supercells as its levels, with no dispersion forces. The rev-vdW-DF2 value comes from single points in VASP on r²SCAN's structures and spins, at each charge within 0.5 eV of the lowest in r²SCAN. HSE06's and rev-vdW-DF2's formation energies haven't been checked against measurements.", "r²SCAN": {"program": "VASP, shifted towards our DFT code", "charge": 1, "energy_eV": 0.62}, "HSE06": {"program": "our DFT code", "charge": 1, "energy_eV": 0.56, "by_charge_with_fermi_level_at_valence_band_top_eV": {"+1": -0.57, "0": 1.6}}, "rev-vdW-DF2": {"program": "VASP, shifted towards our DFT code", "charge": 1, "energy_eV": 0.32}, "agreement": {"on_the_sign": "they agree", "spread_eV": 0.3, "spread_as_percent_of_the_mean_size": 60}}, "explaining_quantities": {"about": "These are for the first supercell, and the charges that came out stable, except those whose energy is only an estimate. Each functional relaxes from the last one's structure, and stops once it's predicted to gain under 8 meV more (16 in r²SCAN, after its first step), so distances may be a few hundredths of an Å off its own minimum, or still the last one's. One k-point can split bonds that should be equal, by as much as 6% for a soft centre in a narrow gap, and so a splitting of that size doesn't show a real distortion. A guest's move off its site may be false too. Orbitals are Kohn–Sham ones at the supercell's one k-point, which misses the band edges, and count from that functional's own valence-band top with no correction for the cell's charge, so they aren't transition levels. The nearest atoms needn't all be bonded.", "host_band_edges_on_r²SCAN's_structure_with_the_mean_potentials_aligned": {"r²SCAN": {"valence_band_top_eV": 0.0, "conduction_band_bottom_eV": 1.92}, "HSE06": {"valence_band_top_eV": -0.27, "conduction_band_bottom_eV": 2.0}}, "host_static_permittivity_in_r²SCAN_principal_values": [10.9, 10.9, 11.0], "r²SCAN": {"moments_and_shares": "within VASP's atomic spheres", "nearest_atoms_of_the_replaced_atom_Å": {"P": [2.54, 2.54, 2.54, 2.54]}, "by_charge": {"+1": {"nearest_atoms_Å": {"P": [2.3, 2.31, 2.31, 2.31]}, "guest_off_its_site_Å": 0.01, "largest_move_of_a_host_atom_Å": 0.24, "the_cell's_moment_μB": 0, "highest_filled_orbital": {"eV": -0.41, "percent_on_the_guest": 0}, "lowest_empty_orbital": {"eV": 1.97, "percent_on_the_guest": 11}}}}, "HSE06": {"moments_and_shares": "Hirshfeld's and Voronoi's, in our DFT code", "nearest_atoms_of_the_replaced_atom_Å": {"P": [2.54, 2.54, 2.54, 2.54]}, "by_charge": {"+1": {"nearest_atoms_Å": {"P": [2.31, 2.3, 2.31, 2.31]}, "guest_off_its_site_Å": 0.03, "largest_move_of_a_host_atom_Å": 0.25, "the_cell's_moment_μB": 0, "highest_filled_orbital": {"eV": -0.44, "percent_on_the_guest": 0}, "lowest_empty_orbital": {"eV": 2.37, "percent_on_the_guest": 6}}, "0": {"nearest_atoms_Å": {"P": [2.3, 2.31, 2.31, 2.32]}, "guest_off_its_site_Å": 0.01, "largest_move_of_a_host_atom_Å": 0.23, "the_cell's_moment_μB": 1, "moment_on_the_guest_μB": 0.07, "highest_filled_orbital": {"eV": 2.1, "percent_on_the_guest": 7}, "lowest_empty_orbital": {"eV": 2.41, "percent_on_the_guest": 6}}}}, "DD-RSH-CAM": {"moments_and_shares": "Hirshfeld's and Voronoi's, in our DFT code", "nearest_atoms_of_the_replaced_atom_Å": {"P": [2.54, 2.54, 2.54, 2.54]}, "by_charge": {"+1": {"is_settled": false, "nearest_atoms_Å": {"P": [2.3, 2.3, 2.31, 2.3]}, "guest_off_its_site_Å": 0.03, "largest_move_of_a_host_atom_Å": 0.26, "the_cell's_moment_μB": 0, "highest_filled_orbital": {"eV": -0.43, "percent_on_the_guest": 0}, "lowest_empty_orbital": {"eV": 2.49, "percent_on_the_guest": 6}}, "0": {"is_settled": false, "nearest_atoms_Å": {"P": [2.3, 2.31, 2.31, 2.32]}, "guest_off_its_site_Å": 0.01, "largest_move_of_a_host_atom_Å": 0.24, "the_cell's_moment_μB": 1, "moment_on_the_guest_μB": 0.07, "highest_filled_orbital": {"eV": 2.02, "percent_on_the_guest": 7}, "lowest_empty_orbital": {"eV": 2.53, "percent_on_the_guest": 6}}}}}, "structure": {"host": {"relaxed_in": "r²SCAN", "relaxed_by": "our DFT code", "cell": {"a": 4.016, "c": 5.694}, "sites": [["In", "1a", 0, 0, 0], ["Al", "1c", 0.5, 0.5, 0.5], ["P", "2g", 0, 0.5, 0.2724]], "starting_structure": "a calculated one, made by putting other elements into a structure from the Materials Project or the Crystallography Open Database and relaxing it with the learned potential PET-OMat"}, "defect_in_r²SCAN": {"supercell_vectors_Å": [[-4.016, -8.033, -5.694], [4.016, -8.033, 5.694], [-8.033, 4.016, 5.694]], "the_16_nearest_atoms_from_the_guest_by_charge_Å": {"+1": [["P", 1.83, 0.01, -1.4], ["P", -0.01, -1.84, 1.39], ["P", -1.84, 0.01, -1.39], ["P", -0.03, 1.85, 1.39], ["Al", 2.0, 1.96, 2.8], ["Al", 1.95, -2.0, -2.8], ["Al", 2.01, -1.95, 2.81], ["Al", -1.97, -2.01, -2.81], ["Al", -2.02, -1.97, 2.81], ["Al", 1.97, 2.03, -2.8], ["Al", -1.96, 2.03, -2.81], ["Al", -2.03, 1.97, 2.82], ["In", 4.0, -0.01, 0.01], ["In", -4.01, 0.03, 0.05], ["In", -0.01, -4.02, -0.03], ["In", 0.01, 4.04, -0.02]]}}}, "notes": {"on all the methods": ["Charges from +1 to −1 were calculated, in a supercell of 48 atoms whose images lie 10.6 Å apart. There, at one mean-value k-point, away from Γ, VASP relaxed 36 defect structures with PBEsol, and then, with r²SCAN, the best at each charge that the defect held. A relaxation stops, often at its first step in the second functional, once it is predicted to gain under 4 meV more in the first or 8 meV in the second (16 after its first step), and that gain is counted. One that runs out of steps may have up to 50 meV left. The size correction (after Kumagai and Oba) uses a static permittivity of 10.9 to 11.0 by axis. Of the structures in PBEsol, 20 began from random distortions, at charges of +1, 0 and −1, and one of these came to no usable end. Where PBEsol left other forms near the best there, the lowest few were relaxed in r²SCAN too. Last, two in PBEsol began from the best structure of a nearby charge. That stage, with its finds carried to nearby charges, lowered the first supercell's own state by 0.09 eV at −1.", "Every value leaves out spin–orbit coupling, which in r²SCAN narrows the host's gap by 0.05 eV (3%).", "The host was relaxed with its symmetry kept. On a coarser k-mesh that both codes took, VASP's gap with the supercell's PAW files differs from our DFT code's in HSE06 by +0.003 eV (+0.1%), and in DD-RSH-CAM by +0.011 eV (+0.5%).", "DD-RSH-CAM's share of exact exchange comes from the electronic permittivity in r²SCAN, and wasn't made self-consistent. Fitted to the screening in the random-phase approximation on r²SCAN's bands, its inverse range is 1.22 Å⁻¹.", "The search can still miss a lower structure. In 91 settled defects of a random sample, twelve further random starting structures at each charge that they held lowered the least energy at some Fermi level by over 0.1 eV in 11, in r²SCAN's first supercell. The median of those falls was 0.4 eV (17% of the gap), and the largest 1.9 eV. Counting unstable charges too, 27 of 424 states fell by over 0.1 eV. This record's values include no such further random structures.", "At a charge of −1, the stage with random starts replaced the search's earlier state, for a gain of under 0.5 eV. That earlier state didn't go on to any larger supercell or hybrid, where it could be the lower. ", "To scale any error here, 0.1 eV is 4.4% of this crystal's gap in HSE06. The tests and other runs of ours that the methods' notes cite mostly used earlier builds of the programs."], "on r²SCAN": ["Aligned by the mean electrostatic potential, HSE06's valence-band top lies 0.27 eV below r²SCAN's, and its conduction-band bottom 0.08 eV above r²SCAN's, whose gap is 1.92 eV with the supercell's settings. Unless it is said below, a deep level stays put while those edges move, so its depth changes by that edge's shift.", "With r²SCAN, VASP also relaxed the states that are stable or nearly so in a larger supercell, of 96 atoms whose images lie 13.9 Å apart, and corrected them likewise. That changed their energies by −0.02 eV at +1, +0.05 eV at 0 and 0.00 eV at −1. The results include those changes, while the structures are the first cell's. Any other charge takes the change of the nearest one that was repeated. Counting from the valence-band top, the first cell alone gave (+1/0) at 2.17 eV.", "The level (+1/0) is shallow: no deeper state of its electron was found by a search that began in PBEsol, and a hydrogen-like model with a calculated band mass of 0.42 free-electron masses binds it by roughly 0.047 eV. No negative state was found to be stable in the gap (though the crossing (+1/−1) lies only 0.01 eV inside the conduction band).", "At a charge of +1, it has 4 P at 2.31 Å, where In had 4 P at 2.54 Å.", "At a charge of −1 it or the atoms near it can rearrange, but the best such structure that was found misses being stable by 0.06 eV where it comes nearest: it has 3 P at 2.29 to 2.34 Å, where In had 4 P at 2.54 Å (of which 1 P is now 3.62 Å away), and lies 1.3 Å off the site.", "These energies put the crystal 14 meV per atom above its competing phases of other formulas, which is within the functional's error, so it is taken as level with them, which narrows the chemical potentials' range or fixes them.", "With the Fermi level less than 0.91 eV above the valence-band top its energy is below zero, so it would form until it had pushed the Fermi level back.", "The chemical potentials rest on energies at 0 K in r²SCAN, by our DFT code, of the elements, the host and any competing phases, each relaxed within its symmetry and searched for lower magnetic states in small cells. Those phases were picked from lists of known and predicted crystals by earlier calculations and learned potentials' estimates, so one may have been missed. Unmeasured cells that seem to be only the host with a little of the guest weren't counted.", "The formation energy depends only on the difference between the two chemical potentials, and other pairs may give the same.", "Only the nearest neighbours are listed, so longer bonds may be left out."], "on HSE06": ["Our DFT code then relaxed the perfect cell and four of the defect's structures in HSE06, on the same lattice. The perfect cell's atoms hardly moved. The valence-band top and the gap of 2.27 eV are HSE06's by our DFT code for the crystal's own cell, whose atoms were relaxed likewise, but on a k-mesh and with its symmetry kept. That hardly changed the gap.", "A carrier is widely spread in the hybrid. Such an electron's level is less sure.", "At each structure's end our DFT code searched for a lower electronic state, with the net spin free. The atoms were held in that search, so it can miss a state that is lower only once they have moved. For the states that count it found none more than 0.03 eV lower.", "With r²SCAN, VASP also relaxed the states that are stable or nearly so in a larger supercell, of 96 atoms whose images lie 13.9 Å apart, and corrected them likewise. That changed their energies by −0.02 eV at +1, +0.05 eV at 0 and 0.00 eV at −1. HSE06 wasn't run in that cell, and its energies at those charges are given the same changes. Any other charge takes the change of the nearest one that was repeated.", "As the Fermi level rises through the gap, the defect's charge goes from +1 to 0. (+1/0) lies 2.18 eV above the valence-band top and 0.09 eV below the conduction-band bottom. No negative state was found to be stable in the gap (though the crossing (0/−1) lies only 0.09 eV inside the conduction band).", "Counting from the valence-band top, the study from r²SCAN's energies, in the same gap, has (+1/0) shallow, about 0.047 eV from the conduction-band bottom by a hydrogen-like model.", "At a charge of +1, it has 4 P at 2.31 Å, where In had 4 P at 2.54 Å. At a charge of 0, with one unpaired electron and 34% of the atoms' spin on one Si, two In, three P and two Al, it has 4 P at 2.31 Å, where In had 4 P at 2.54 Å.", "At a charge of −1 it can rearrange, but the best such structure that was found misses being stable by 0.09 eV where it comes nearest: it has 3 P at 2.29 to 2.34 Å, where In had 4 P at 2.54 Å (of which 1 P is now 3.60 Å away), and lies 1.3 Å off the site.", "The defect's own relaxation in HSE06 gained 0.01 eV at +1, 0.01 eV at 0 and 0.01 eV at −1. At a charge of 0 a carrier has a wide orbital, which in so small a cell gains up to 0.12 eV too much by exchange with itself, so it may be bound that much less.", "Only the nearest neighbours are listed, so longer bonds may be left out."], "on DD-RSH-CAM": ["Our DFT code then relaxed the perfect cell and four of the defect's structures in DD-RSH-CAM, on the same lattice. The perfect cell's atoms moved by up to 0.01 Å, which gained 0.00 eV, and the defect's structures were given the same moves beforehand. The valence-band top and the gap of 2.38 eV are DD-RSH-CAM's by our DFT code for the crystal's own cell, whose atoms were relaxed likewise, but on a k-mesh and with its symmetry kept. That hardly changed the gap. DD-RSH-CAM's share of exact exchange falls from 100% at short range to 12% at long range, which is the inverse of the crystal's electronic permittivity, and is half way between at 0.4 Å.", "At each structure's end our DFT code searched for a lower electronic state, with the net spin free. The atoms were held in that search, so it can miss a state that is lower only once they have moved. For the states that count it found none more than 0.03 eV lower.", "With r²SCAN, VASP also relaxed the states that are stable or nearly so in a larger supercell, of 96 atoms whose images lie 13.9 Å apart, and corrected them likewise. That changed their energies by −0.02 eV at +1, +0.05 eV at 0 and 0.00 eV at −1. DD-RSH-CAM wasn't run in that cell, and its energies at those charges are given the same changes. Any other charge takes the change of the nearest one that was repeated.", "Its levels in DD-RSH-CAM aren't settled, since at a charge of 0 a carrier has a wide orbital, which in so small a cell gains up to 0.2 eV too much by exchange with itself.", "Counting from the valence-band top, the study from r²SCAN's energies, in HSE06's gap of 2.3 eV, has (+1/0) shallow, about 0.047 eV from the conduction-band bottom by a hydrogen-like model.", "These further numbers aren't settled. By DD-RSH-CAM's own states, at +1, 0 and −1, (+1/0) lies 0.17 eV below the conduction-band bottom. The energy of so spread an electron depends on the cell. At its one k-point, the perfect crystal's lowest empty level lies 0.29 eV above the conduction-band bottom, and the electron gains up to 0.21 eV by exchange with itself."]}, "run_times": ["HSE06 single point, with a search for lower states, in our DFT code (48 atoms): 66 s on 8 vCPUs (AMD EPYC).", "HSE06 relaxation, with a search for lower states, in our DFT code, 5 runs (48 atoms): 31 to 233 s each on 8 vCPUs (AMD EPYC, Intel Xeon).", "HSE06 band edges of the host in our DFT code (4 atoms): 3 s on 16 vCPUs (AMD EPYC).", "HSE06 relaxation of the host's own cell in our DFT code (4 atoms): 10 s on 8 vCPUs (Intel Xeon).", "HSE06 band edges of the host in our DFT code (4 atoms): 5 s on 8 vCPUs (AMD EPYC).", "DD-RSH-CAM single point, with a search for lower states, in our DFT code (48 atoms): 85 s on 8 vCPUs (AMD EPYC).", "DD-RSH-CAM relaxation, with a search for lower states, in our DFT code, 5 runs (48 atoms): 56 to 295 s each on 8 vCPUs (AMD EPYC, Intel Xeon).", "DD-RSH-CAM band edges of the host in our DFT code (4 atoms): 5 s on 16 vCPUs (AMD EPYC).", "DD-RSH-CAM relaxation of the host's own cell in our DFT code (4 atoms): 28 s on 8 vCPUs (Intel Xeon).", "DD-RSH-CAM band edges of the host in our DFT code (4 atoms): 12 s on 8 vCPUs (Intel Xeon).", "HSE06 single point of a reference in our DFT code, 2 runs (1 to 2 atoms): 7 to 15 s each on 8 vCPUs (AMD EPYC).", "r²SCAN single point, with a search for lower states, in our DFT code, 2 runs (48 atoms): 45 to 54 s each on 8 vCPUs (Intel Xeon).", "r²SCAN single point of a reference in our DFT code, 2 runs (1 to 2 atoms): 2 to 4 s each on 8 vCPUs (AMD EPYC)."]}